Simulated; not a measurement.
{"title": "On LaF₃(0001), one La atom takes 2 SCH₃ in exchange for the surface's halide", "sort": "ligand exchange", "process": "A model of a step in thermal atomic layer etching. Materials and reagents are varied systematically, so this pair needn't be a known or workable etch.", "surface": "LaF₃(0001). The reacting atom is one of the top La atoms, chosen for its low coordination. It starts with 9 F as neighbours, of which no F is terminal.", "notation": "Each energy is that of its equation's right side less the left, so it's negative where energy is released. What isn't in square brackets is a gas.", "series": [{"series": "On fluorides and fluorinated surfaces, a metal atom takes 2 SCH₃ in exchange for the surface's halide", "what_changes": "the surface", "here": "LaF₃(0001)"}, {"series": "On LaF₃(0001), one La atom takes 2 of an anionic ligand in exchange for the surface's halide", "what_changes": "the ligand", "here": "SCH₃"}, {"series": "On LaF₃(0001), one La atom takes one SCH₃ after another", "what_changes": "their number", "here": 2}], "method": {"slab": "The slab was cut from the crystal, at r²SCAN+rVV10's lattice, as a stoichiometric and nonpolar one whose ending the learned potential PET-MAD chose. Both its sides were relaxed in r²SCAN+rVV10 before its lowest atoms were held. For this record DFT relaxed all but the 24 held atoms of the slab's 108 (La₂₇F₈₁), in a periodic cell of 12.39 by 12.39 Å at 60° (1.33 nm²) that is 30 Å high.", "dft": "Plane-wave PAW DFT in our DFT code, with a cutoff of 570 eV (around which the plane waves fade out), the Γ point alone, Gaussian smearing of 0.02 eV and a dipole correction. Each gas is one molecule in a box, at the same cutoff. Structures were converged on r²SCAN+rVV10's own forces, to 0.03 eV/Å unless a doubt says otherwise, by our optimiser, in which a learned potential only chooses the next point. Each energy is then a single point with a search for lower electronic states, magnetic ones included. The values in HSE06-D3(BJ), rev-vdW-DF2, RPBE and ωB97M-V are such single points on r²SCAN+rVV10's structures, and not those methods' own minima or saddles. RPBE has no dispersion term, so can put a state that dispersion binds, as it does a large adsorbed molecule, far too high.", "search": "Each changed surface was searched with the potential PET-MAD-S 1.6, learned from r²SCAN without spin, with D3(BJ) added, in 144 to 480 relaxations from random starts, short hot dynamics, ligands placed anew and hops of anions. Only forms in which every ligand is whole and bonded to the reacting atom, and no other metal atom has moved by over 1.6 Å, were counted. Those counts include a deeper search, from new starts and with more moves of anions, for the surface with 2 SCH₃ on its La atom and 2 F fewer and the surface without its La atom and 3 F. The vacancy was also searched without the limit on moves, which gained 0.1 eV at most. Molecules' shapes and spins were searched with the learned potential OrbMol-v2. DFT relaxed the lowest one or few of each, and its own lowest is given. A lower form may exist.", "crystal": "The bulk crystal is LaF₃ in the space group P-3c1, relaxed in r²SCAN+rVV10, with a 4×4×3 mesh of k-points."}, "known_errors": ["This sort missed our check against the temperatures at which chlorosilanes and TiCl₄ begin to etch fluoride powders, which tests only an order. Over 17 cases, the energy of an atom's whole removal from one flat face in r²SCAN+rVV10 put 28 of 38 like pairs (74%) in the measured order, where the mark was 75% and chance gives 50%. Those cases rest on seven slabs, and no other ligand or sort of surface was tested.", "A search with twice the effort and another seed led DFT to a form of one of the changed surfaces over 0.1 eV lower in 11 of 46 repeated cases (by up to 1.33 eV). Those repeats were made without any deeper search. On halides, slabs with 1.5 to 2.1 times the atoms changed 12 cases' energies by 0.076 eV on average (2.1% of their mean size), and by at most 0.22. VASP, on the same structures and where it found the same total moments, changed 26 cases' energies by 0.035 eV on average (1.3% of their mean size), and by at most 0.18. A finer k-mesh changed 24 cases' energies by 0.007 eV on average (0.2% of their mean size), and by at most 0.08.", "With two or more ligands on the atom, one search alone can miss a far lower form. ", "Molecules and crystals passed our check of the changes between like cases, against measured or tabulated enthalpies, which include the vibrations that these energies lack. r²SCAN+rVV10's mean errors, with their shares of the enthalpies' mean size, were 0.17 eV (5%) for 19 sublimations of halides, 0.10 eV (9%) for 13 gaseous dimers and adducts, 0.31 eV (33%) for 9 gas reactions that each exchange two to four F for Cl (half of it from InF₃ alone) and 0.33 eV (35%) for 4 reactions that form gaseous acetylacetonates. In the first two groups its values mostly lie above the enthalpies. On r²SCAN+rVV10's structures the four shares were 4, 8, 50 and 52% in HSE06-D3(BJ); 11, 10, 39 and 46% in rev-vdW-DF2; 43, 42, 41 and 53% in RPBE; 4, 5, 35 and 24% in ωB97M-V.", "Energies are electronic ones, extrapolated to no smearing, with no zero-point, thermal or entropy terms and no spin–orbit coupling. They hold for this slab and coverage, and the slab's size wasn't varied for this case.", "These are differences between minima. No barrier was calculated, nor any decomposition of the ligands, and each gas is the one written molecule, though some would condense or form larger ones."], "values": [{"quantity": "energy to take up the last ligand from its acid", "definition": "[the surface with 1 SCH₃ on its La atom and 1 F fewer] + CH₃SH → [the surface with 2 SCH₃ on its La atom and 2 F fewer] + HF", "eV": {"r²SCAN+rVV10": 0.67, "HSE06-D3(BJ)": 0.41, "rev-vdW-DF2": 0.69, "RPBE": 1.06, "ωB97M-V": 0.66}, "agreement": "The 4 methods with dispersion agree on the sign, and span 0.28 eV, or 42% of r²SCAN+rVV10's value. RPBE, without dispersion, has the same sign as r²SCAN+rVV10."}, {"quantity": "energy for the atom to leave with its ligands", "definition": "[the surface with 2 SCH₃ on its La atom and 2 F fewer] → [the surface without its La atom and 3 F] + LaF(SCH₃)₂", "eV": {"r²SCAN+rVV10": 6.8, "HSE06-D3(BJ)": 6.72, "rev-vdW-DF2": 5.87, "RPBE": 3.01, "ωB97M-V": 7.11}, "agreement": "The 4 methods with dispersion agree on the sign, and span 1.24 eV, or 18% of r²SCAN+rVV10's value. RPBE, without dispersion, has the same sign as r²SCAN+rVV10."}, {"quantity": "energy for the atom to leave as its plain halide", "definition": "[the starting surface] → [the surface without its La atom and 3 F] + LaF₃", "eV": {"r²SCAN+rVV10": 6.3, "HSE06-D3(BJ)": 5.88, "rev-vdW-DF2": 5.32, "RPBE": 3.04, "ωB97M-V": 6.5}, "agreement": "The 4 methods with dispersion agree on the sign, and span 1.18 eV, or 19% of r²SCAN+rVV10's value. RPBE, without dispersion, has the same sign as r²SCAN+rVV10."}, {"quantity": "energy of the whole removal from this site", "definition": "[the starting surface] + 2 CH₃SH → [the surface without its La atom and 3 F] + LaF(SCH₃)₂ + 2 HF", "eV": {"r²SCAN+rVV10": 8.14, "HSE06-D3(BJ)": 7.54, "rev-vdW-DF2": 7.25, "RPBE": 5.06, "ωB97M-V": 8.41}, "agreement": "The 4 methods with dispersion agree on the sign, and span 1.16 eV, or 14% of r²SCAN+rVV10's value. RPBE, without dispersion, has the same sign as r²SCAN+rVV10."}, {"quantity": "energy of the whole removal from the bulk crystal", "definition": "[one La atom's share of the bulk crystal] + 2 CH₃SH → LaF(SCH₃)₂ + 2 HF", "eV": {"r²SCAN+rVV10": 6.41, "HSE06-D3(BJ)": 6.08, "rev-vdW-DF2": 5.85, "RPBE": 4.4, "ωB97M-V": 6.64}, "agreement": "The 4 methods with dispersion agree on the sign, and span 0.79 eV, or 12% of r²SCAN+rVV10's value. RPBE, without dispersion, has the same sign as r²SCAN+rVV10."}], "states": {"about": "All of these are r²SCAN+rVV10's, unless a key names another method. An atom's number is its place in the cell, and a bonded neighbour is any atom within about 1.3 times the sum of the covalent radii. A slab's gap and edges are those of the whole thin slab at its k-points, surface states and underside included, so they aren't the material's own. Where a molecule has no bound empty level, its LUMO is a state of its box. The dipole is the whole cell's, and is positive where its positive end is on top. Numbers differ from state to state. Positions are those of the reacting atom, its ligands and their bonded neighbours, or of the atoms around a vacancy, with the vacuum along +z.", "each": [{"state": "the starting surface", "formula": "La₂₇F₈₁", "bonded_neighbours_Å": {"La27": "9 F at 2.37 to 2.97"}, "bonds_that_tie_it_to_the_surface_Å": {"La27": [2.37, 2.41, 2.42, 2.43, 2.48, 2.49, 2.51, 2.59, 2.97]}, "bader_charges_e": {"La27": 2.39}, "gap_eV": {"r²SCAN+rVV10": 6.93, "HSE06-D3(BJ)": 9.03}, "band_edges_from_the_vacuum_eV": {"r²SCAN+rVV10": {"highest_filled": -8.97, "lowest_empty": -2.04}, "HSE06-D3(BJ)": {"highest_filled": -10.04, "lowest_empty": -1.01}}, "dipole_e_Å": 0.01, "positions_Å": "La27 4.07 2.27 14.47; F65 6.55 1.16 13.26; F75 4.26 2.13 12.07; F83 3.93 4.47 13.26; F84 1.91 1.52 13.26; F85 4.13 0.00 13.67; F86 2.06 3.58 15.10; F87 6.19 3.58 14.66; F98 5.65 0.96 15.67; F99 2.54 0.83 15.67"}, {"state": "the surface with 1 SCH₃ on its La atom and 1 F fewer", "formula": "La₂₇CH₃SF₈₀", "other_starts_relaxed_by_dft_lie_higher_by_eV": [0.0, 0.14, 0.14], "bonded_neighbours_Å": {"La27": "8 F at 2.43 to 2.89, S108 2.93"}, "bonds_that_tie_it_to_the_surface_Å": {"La27": [2.43, 2.43, 2.44, 2.44, 2.45, 2.51, 2.59, 2.89]}, "ligands'_bonds_to_metal_atoms_Å": ["SCH₃: S108–La7 3.06, S108–La19 3.14, S108–La27 2.93"], "rise_from_its_starting_place_Å": -0.01, "bader_charges_e": {"La27": 2.34, "S108": -0.7, "sum over the ligands": -0.64}, "gap_eV": {"r²SCAN+rVV10": 4.31, "HSE06-D3(BJ)": 5.64}, "dipole_e_Å": 0.16}, {"state": "the surface with 2 SCH₃ on its La atom and 2 F fewer", "formula": "La₂₇C₂H₆S₂F₇₉", "other_starts_relaxed_by_dft_lie_higher_by_eV": [0.04, 0.06, 0.09], "bonded_neighbours_Å": {"La27": "8 F at 2.41 to 3.02, S112 2.95, S107 3.15"}, "bonds_that_tie_it_to_the_surface_Å": {"La27": [2.41, 2.43, 2.43, 2.45, 2.47, 2.55, 2.69, 3.02]}, "ligands'_bonds_to_metal_atoms_Å": ["SCH₃: S107–La5 3.04, S107–La22 2.94, S107–La27 3.15", "SCH₃: S112–La7 3.01, S112–La19 3.11, S112–La27 2.95"], "rise_from_its_starting_place_Å": 0.0, "bader_charges_e": {"La27": 2.3, "S107": -0.69, "S112": -0.7, "sum over the ligands": -1.28}, "gap_eV": {"r²SCAN+rVV10": 4.17, "HSE06-D3(BJ)": 5.39}, "band_edges_from_the_vacuum_eV": {"r²SCAN+rVV10": {"highest_filled": -5.93, "lowest_empty": -1.76}, "HSE06-D3(BJ)": {"highest_filled": -6.45, "lowest_empty": -1.06}}, "dipole_e_Å": 0.24, "positions_Å": "La5 2.11 6.02 14.43; La7 6.11 -1.19 14.45; La19 8.29 2.36 14.52; La22 6.29 6.07 14.46; La27 3.99 2.37 14.48; F65 6.49 1.10 13.36; F75 4.23 2.16 12.07; F83 3.84 4.53 13.33; F84 1.82 1.36 13.27; F85 4.16 0.06 13.75; F86 1.87 3.56 14.89; F96 6.19 3.62 14.17; F97 2.55 0.91 15.73; S107 4.27 4.94 16.28; C108 4.17 5.71 17.93; H109 4.21 6.79 17.82; H110 5.00 5.37 18.54; H111 3.23 5.43 18.41; S112 6.00 1.19 16.29; C113 5.22 1.17 17.93; H114 5.94 0.81 18.67; H115 4.90 2.17 18.19; H116 4.36 0.50 17.89"}, {"state": "CH₃SH", "formula": "CH₄S", "bonded_neighbours_Å": {"H1": "S2 1.34"}, "bader_charges_e": {"H1": -0.06, "S2": 0.02}}, {"state": "HF", "formula": "HF", "bonded_neighbours_Å": {"H1": "F2 0.92"}, "bader_charges_e": {"H1": 0.72, "F2": -0.72}}, {"state": "the surface without its La atom and 3 F", "formula": "La₂₆F₇₈", "other_starts_relaxed_by_dft_lie_higher_by_eV": [0.05, 0.15], "bonded_neighbours_Å": {"F82": "La15 2.37, La26 2.47, La14 2.67", "F73": "La25 2.37, La26 2.58, La24 2.66", "F81": "La5 2.45, La24 2.46, La22 2.61", "F94": "La7 2.43, La19 2.55, La25 2.61", "F84": "La19 2.33, La22 2.37", "F83": "La7 2.31, La14 2.42", "F95": "La14 2.32, La15 2.37", "La15": "8 F at 2.37 to 2.96"}, "gap_eV": {"r²SCAN+rVV10": 6.39, "HSE06-D3(BJ)": 8.53}, "dipole_e_Å": 0.2, "positions_Å": "La15 0.14 2.26 14.46; F73 4.30 2.24 11.92; F81 4.04 4.77 13.41; F82 2.01 1.29 13.35; F83 4.10 -0.75 15.29; F84 -5.83 3.83 15.07; F94 6.53 1.07 13.49; F95 1.17 0.60 15.81"}, {"state": "LaF(SCH₃)₂", "formula": "LaC₂H₆S₂F", "other_starts_relaxed_by_dft_lie_higher_by_eV": [0.04], "bonded_neighbours_Å": {"La1": "F2 2.10, H12 2.67, S8 2.68, S3 2.69, C9 3.13"}, "bader_charges_e": {"La1": 1.99, "F2": -0.74, "S3": -0.6, "S8": -0.58}, "homo_lumo_gap_eV": {"r²SCAN+rVV10": 3.6, "HSE06-D3(BJ)": 3.98}, "positions_Å": "La1 10.03 9.67 8.56; F2 9.88 11.75 8.38; S3 7.80 8.26 8.05; C4 6.97 9.73 7.32; H5 6.70 9.52 6.28; H6 7.60 10.63 7.33; H7 6.06 9.95 7.88; S8 11.95 8.50 10.01; C9 11.04 6.95 9.74; H10 11.68 6.22 9.23; H11 10.71 6.53 10.69; H12 10.14 7.06 9.11"}, {"state": "LaF₃", "formula": "LaF₃", "bonded_neighbours_Å": {"La1": "F2 2.10, F3 2.10, F4 2.10"}, "bader_charges_e": {"La1": 2.24, "F4": -0.75}}]}, "run_times": ["r²SCAN+rVV10 relaxation in our DFT code, with the learned potential PET-MAD choosing the steps, 15 runs (104 to 116 atoms): 36 to 309 s each on 16 vCPUs (AMD EPYC, Intel Xeon).", "r²SCAN+rVV10 single point in our DFT code, with a search for lower electronic states, 15 runs (104 to 116 atoms): 54 to 529 s each on 16 vCPUs (AMD EPYC, AMD EPYC 9755, Intel Xeon).", "search for low forms with the learned potential PET-MAD and D3(BJ), 7 runs (104 to 116 atoms): 1,548 to 3,701 s each on 16 vCPUs (AMD EPYC, Intel Xeon).", "search for low forms with the learned potential PET-MAD and D3(BJ) (108 atoms): 1,878 s on 32 vCPUs (AMD EPYC).", "rev-vdW-DF2 single point in our DFT code, with a search for lower electronic states, 5 runs (104 to 116 atoms): 42 to 371 s each on 16 vCPUs (AMD EPYC, Intel Xeon).", "RPBE single point in our DFT code, with a search for lower electronic states, 5 runs (104 to 116 atoms): 34 to 345 s each on 16 vCPUs (AMD EPYC, Intel Xeon).", "HSE06-D3(BJ) single point in our DFT code, with a search for lower electronic states, 4 runs (104 to 116 atoms): 15 to 20 s each on one H100.", "ωB97M-V single point in our DFT code, with a search for lower electronic states, 3 runs (104 to 108 atoms): 33 to 36 s each on one H200.", "ωB97M-V single point in our DFT code, with a search for lower electronic states, 2 runs (112 to 116 atoms): 37 to 38 s each on one H100.", "search for a molecule's low forms with the learned potential OrbMol-v2, 4 runs (2 to 12 atoms): 11 to 31 s each on 8 vCPUs (AMD EPYC).", "r²SCAN+rVV10 relaxation of a molecule in our DFT code, with the learned potential OrbMol-v2 choosing the steps, 5 runs (2 to 12 atoms): 12 to 113 s each on 16 vCPUs (AMD EPYC, Intel Xeon).", "r²SCAN+rVV10 single point of a molecule in our DFT code, with a search for lower electronic states, 5 runs (2 to 12 atoms): 30 to 89 s each on 8 vCPUs (AMD EPYC).", "rev-vdW-DF2 single point of a molecule in our DFT code, with a search for lower electronic states, 4 runs (2 to 12 atoms): 18 to 196 s each on 8 vCPUs (AMD EPYC, Intel Xeon).", "RPBE single point of a molecule in our DFT code, with a search for lower electronic states, 4 runs (2 to 12 atoms): 9 to 132 s each on 8 vCPUs (AMD EPYC, Intel Xeon).", "HSE06-D3(BJ) single point of a molecule in our DFT code, with a search for lower electronic states, 3 runs (2 to 6 atoms): 19 to 27 s each on 8 vCPUs (AMD EPYC).", "ωB97M-V single point of a molecule in our DFT code, with a search for lower electronic states, 3 runs (2 to 6 atoms): 66 to 85 s each on 8 vCPUs (AMD EPYC).", "HSE06-D3(BJ) single point of a molecule in our DFT code, with a search for lower electronic states (12 atoms): 12 s on one H100.", "ωB97M-V single point of a molecule in our DFT code, with a search for lower electronic states (12 atoms): 20 s on one H100.", "HSE06-D3(BJ) single point in our DFT code, with a search for lower electronic states (104 atoms): 16 s on one H200.", "r²SCAN+rVV10 single point of the bulk crystal in our DFT code, with a search for lower electronic states (24 atoms): 11 s on 16 vCPUs (AMD EPYC).", "rev-vdW-DF2 single point of the bulk crystal in our DFT code, with a search for lower electronic states (24 atoms): 9 s on 16 vCPUs (AMD EPYC).", "RPBE single point of the bulk crystal in our DFT code, with a search for lower electronic states (24 atoms): 9 s on 16 vCPUs (AMD EPYC).", "HSE06-D3(BJ) single point of the bulk crystal in our DFT code, with a search for lower electronic states (24 atoms): 364 s on 16 vCPUs (AMD EPYC).", "ωB97M-V single point of the bulk crystal in our DFT code, with a search for lower electronic states (24 atoms): 36 s on one H200."]}